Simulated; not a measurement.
{"subject": "Diffusion of one Ta adatom on monolayer MoS₂ under 1.5% of biaxial tension", "series": ["Adatoms on monolayer MoS₂ under 1.5% of biaxial tension, in which the adatom changes", "Ta adatoms on monolayer MoS₂, under strain, in which the biaxial strain changes"], "substrate": "The cell has Mo₁₆S₃₂ and one adatom, in 12.88 × 12.88 Å at 60°, and is 18.6 Å high. The sheet is free-standing, with no atom held, and its unstrained r²SCAN+rVV10 lattice constant is 3.172 Å. The clean slab was relaxed in each semilocal method, also from one random shake, which found nothing lower by over 0.02 eV.", "method": {"r²SCAN+rVV10": "Plane-wave PAW in the DFT code, with a cutoff of 450 eV (the middle of a smooth one), 2 × 2 k-points centred on Γ, Gaussian smearing of 0.01 eV extrapolated to zero, and a dipole correction. Spin is collinear, with a free moment. Each site and saddle is converged to 0.03 eV/Å on DFT's own forces, and each saddle's DFT curvature along its path is negative or nearly zero, unless a doubt says otherwise. Forces had an SCF tolerance of 1e-6 eV an atom, which is looser than the default. Each energy had the default, and the program's search for lower electronic states.", "rev-vdW-DF2": "Converged in the same way at its own lattice constant (-0.1%), with a cutoff of 420 eV. Its points began at r²SCAN+rVV10's, and it had no search of its own for other sites or paths.", "PBEsol": "Converged in the same way at its own lattice constant (-1.0%), with a cutoff of 420 eV. Its points began at r²SCAN+rVV10's, and it had no search of its own for other sites or paths.", "HSE06+D3(BJ)": "Single points on r²SCAN+rVV10's structures, at 420 eV, with the search for lower electronic states. D3 has its published weights, under which its coefficients can jump along a path, so the barriers are HSE06's without it. Only each route's highest saddle was repeated.", "search": "The learned potential PET-MAD-S v1.6.0, corrected to this case's 13 r²SCAN+rVV10 points, proposed the structures. From 6 unlike places it found 2 sites and traced 2 paths between sites. Exchange with the surface's atoms isn't covered. Every energy here is DFT's, but which sites a saddle joins, and the stability of each point in other directions, rest on that corrected potential.", "left_out": "The energies have no zero-point or thermal part, and no spin–orbit coupling. The cell is neutral, and the surface has no defects but those named."}, "known_errors": ["Against 87 measured barriers on flat faces, mostly of metals, r²SCAN+rVV10's median error is 26% (0.08 eV), more often too high than too low, which misses our mark of 20%. Between cases that share an adatom or a substrate and differ by over 0.1 eV, it has the right order in 169 of 186 pairs, with a mean error of 47% of the mean difference. The measurements have errors too, and those of different laboratories sometimes differ severalfold. Only 9 of them aren't on metals (Ge(001), Si(001), TiO2(110), graphene), and there the median error is 31% (0.09 eV), or 26% in PBEsol.", "Against 26 measured adsorption energies of metal atoms, nearly all on metals, r²SCAN+rVV10's median error is 26% (0.53 eV; always guessing the measured median gives 15%), and it binds too strongly in 21. That misses our mark of 10%.", "A harder search from other starts, begun on another potential, was made for 10 random cases of this sort. It changed 1 of 8 barriers by over 0.03 eV (+0.03 eV), and 1 more had a value in only one of the searches. Rearranged structures are only met by chance, and it met one over 0.1 eV below the usual search's lowest in none of those cases. In one its lowest site was 0.4 eV (15%) higher.", "In 5 random cases on sheets, a wider cell changed barriers by a mean of 0.01 eV (2% of their mean size) and at most 0.02 eV, and adsorption energies by a mean of 0.03 eV (1% of their mean size) and at most 0.08 eV. In 1 case the larger cell gave no barrier."], "meanings": "An adsorption energy is from the clean slab and the free atom, and is negative where the atom binds. A barrier for hopping is the highest saddle on the lowest route that was found from the adatom's lowest site to a copy of it, less that site's energy. A structure counts as rearranged, and not as a site, if an atom of the slab has left its place, or if the adatom lies over 2 Å below where it would touch the slab from above (by covalent radii).", "doubts": ["Some of these results are doubtful; see the notes after them."], "energies_eV": {"adsorption energy": {"r²SCAN+rVV10": -3.685, "rev-vdW-DF2": -3.692, "PBEsol": -4.239, "HSE06+D3(BJ)": -3.958}, "adsorption energy in the rearranged structure": {"r²SCAN+rVV10": -5.345}}, "not_found": ["r²SCAN+rVV10 has no barrier for hopping in the easiest direction, as the paths that were tried lead down into a rearranged structure."], "agreement_between_methods": ["The adsorption energy spans 0.554 eV among these 4 methods, or 14% of their mean size.", "They agree on the sign of each energy that more than one of them gives."], "sites_and_saddles_in_r²SCAN+rVV10": {"lowest site": {"nearest_neighbours_A": "2 S at 2.32, 1 Mo at 2.40", "height_over_the_clean_slab's_outermost_atom_A": 0.12, "most_displaced_atom_of_the_slab": "S, by 0.83 Å", "adatom's_Bader_charge_e": 1.39, "adatom's_Hirshfeld_moment_muB": 0.23, "cell's_moment_muB": 1.0, "highest_filled_and_lowest_empty_level_at_the_sampled_k_points_from_the_vacuum_eV": {"r²SCAN+rVV10": [-4.81, -4.42], "HSE06+D3(BJ)": [-5.05, -4.18]}, "atoms_around_the_adatom_A": "Ta 0.00 0.00 0.00; S -2.28 0.27 0.33; S 2.28 0.27 0.34; Mo 0.00 -0.90 -2.23; S 0.00 -2.47 -0.36; S 0.00 2.68 0.03; Mo 1.78 1.90 -1.51; Mo -1.78 1.90 -1.51; S -1.79 0.17 -3.24; S 1.79 0.17 -3.24; Mo 3.31 -0.85 -1.65; Mo -3.31 -0.85 -1.65; S 0.00 2.73 -3.01"}, "rearranged structure": {"energy_over_the_lowest_site_eV": -1.66, "nearest_neighbours_A": "1 S at 2.17, 2 S at 2.51, 2 Mo at 2.68", "height_over_the_clean_slab's_outermost_atom_A": 0.4, "most_displaced_atom_of_the_slab": "S, by 2.16 Å, with its neighbours 1 Ta at 2.17 Å", "adatom's_Bader_charge_e": 1.47, "adatom's_Hirshfeld_moment_muB": 0.18, "cell's_moment_muB": 1.0, "highest_filled_and_lowest_empty_level_at_the_sampled_k_points_from_the_vacuum_eV": {"r²SCAN+rVV10": [-5.82, -5.27]}, "atoms_around_the_adatom_A": "Ta 0.00 0.00 0.00; S 1.17 -0.68 1.70; S -0.87 2.32 -0.39; S -2.45 -0.41 -0.39; Mo 0.74 1.50 -2.10; Mo -0.93 -1.39 -2.10; Mo 2.27 -1.31 -1.97; S -0.87 -3.19 -0.48; S 2.33 2.35 -0.48; Mo -2.50 1.44 -1.98; S 0.71 -0.41 -3.56; S 2.29 -3.17 -0.43; S 3.89 -0.40 -0.43"}}, "clean_surface": {"band_edges_on_a_Γ_centred_3x3_mesh_from_the_vacuum_eV": {"r²SCAN+rVV10": [-6.05, -4.64], "HSE06+D3(BJ)": [-6.31, -4.5]}, "the_same_at_the_k_points_of_the_adatom's_runs,_which_can_miss_the_edges": {"r²SCAN+rVV10": [-6.05, -4.45], "HSE06+D3(BJ)": [-6.31, -4.27]}}, "free_atom": {"moment_muB": {"r²SCAN+rVV10": 3.0, "rev-vdW-DF2": 3.0, "PBEsol": 3.0, "HSE06+D3(BJ)": 3.0}}, "notes_on_the_results": {"doubts": ["The search met a structure in which the atom has gone beneath the surface, or displaced or reacted with its atoms, and which is 1.66 eV lower in r²SCAN+rVV10. So any barriers are those of a metastable adatom, and the barrier to that structure, which wasn't calculated, may be lower."]}, "run_times": ["r²SCAN+rVV10 scan of a sheet's lattice constant in the DFT code (3 atoms): 13 s on 8 vCPUs (AMD EPYC).", "r²SCAN+rVV10 relaxation of a clean slab (48 atoms): 180 s on 16 vCPUs (AMD EPYC).", "search for sites and paths on the learned potential PET-MAD-S v1.6.0 (49 atoms): 127 s on 8 vCPUs (AMD EPYC).", "r²SCAN+rVV10 single points that steer the search in the DFT code, 3 runs (49 atoms): 99 to 117 s each on 16 vCPUs (AMD EPYC).", "search for sites and paths on the learned potential PET-MAD-S v1.6.0, corrected to the DFT points so far, 2 runs (49 atoms): 161 to 173 s each on 8 vCPUs (Intel Xeon).", "r²SCAN+rVV10 points that settle a minimum, and its search for lower states, in the DFT code, 2 runs (49 atoms): 212 to 325 s each on 16 vCPUs (AMD EPYC).", "r²SCAN+rVV10 single point of a clean slab, with the search for lower states, in the DFT code (48 atoms): 331 s on 16 vCPUs (AMD EPYC 9755).", "r²SCAN+rVV10 states of a free atom in the DFT code (1 atoms): 49 s on 8 vCPUs (AMD EPYC).", "r²SCAN+rVV10 single point of a clean slab, for its band edges, in the DFT code (48 atoms): 10 s on 32 vCPUs (AMD EPYC).", "rev-vdW-DF2 scan of a sheet's lattice constant in the DFT code (3 atoms): 16 s on 8 vCPUs (AMD EPYC).", "rev-vdW-DF2 relaxation of a clean slab, 2 runs (48 atoms): 27 to 107 s each on 16 vCPUs (AMD EPYC 9755, Intel Xeon Platinum 8488C).", "rev-vdW-DF2 single point of a clean slab, with the search for lower states, in the DFT code (48 atoms): 84 s on 16 vCPUs (Intel Xeon).", "rev-vdW-DF2 states of a free atom in the DFT code (1 atoms): 31 s on 8 vCPUs (AMD EPYC).", "rev-vdW-DF2 points that settle a minimum, and its search for lower states, in the DFT code (49 atoms): 185 s on 16 vCPUs (Intel Xeon).", "PBEsol scan of a sheet's lattice constant in the DFT code (3 atoms): 12 s on 8 vCPUs (AMD EPYC).", "PBEsol relaxation of a clean slab, 2 runs (48 atoms): 10 to 94 s each on 16 vCPUs (AMD EPYC 9755).", "PBEsol single point of a clean slab, with the search for lower states, in the DFT code (48 atoms): 43 s on 16 vCPUs (AMD EPYC 9755).", "PBEsol states of a free atom in the DFT code (1 atoms): 16 s on 8 vCPUs (AMD EPYC).", "PBEsol points that settle a minimum, and its search for lower states, in the DFT code (49 atoms): 257 s on 16 vCPUs (Intel Xeon).", "HSE06+D3(BJ) single point of a clean slab, with the search for lower states, in the DFT code (48 atoms): 24 s on one H100.", "HSE06+D3(BJ) states of a free atom in the DFT code (1 atoms): 51 s on 8 vCPUs (AMD EPYC).", "HSE06+D3(BJ) single point of a clean slab, for its band edges, in the DFT code (48 atoms): 8 s on one H100.", "HSE06+D3(BJ) single points, with the search for lower states, in the DFT code (49 atoms): 760 s on 32 vCPUs (AMD EPYC 9755)."]}